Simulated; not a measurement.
{"formula": "MnTiO3", "space_group": "R-3", "property": "the formation energy and the cohesive energy", "method": {"name": "the RPA on formation and cohesion, starting from the crystal as relaxed in r²SCAN+U (U = 1.7 eV on Mn and 1.4 eV on Ti)", "program": "VASP 6.6.1", "as_run": ["VASP calculated the energy by the RPA, with exact exchange, on r²SCAN's orbitals, for the structure that r²SCAN+U relaxed, and moved no atom."], "by_quantity": ["formation energy: RPA; from α-Mn, hcp Ti and O₂ molecules", "cohesive energy: RPA"], "in_general": "Exact exchange plus correlation in the random-phase approximation (RPA), on r²SCAN's orbitals, for the relaxed crystal, its elements and most free atoms, without vibrations. It takes metals and magnets. In our tests it missed 41 measured formation enthalpies by 0.05 eV per atom on average, and r²SCAN by 0.07. Twelve light insulators' cohesive energies were 0.1 to 0.4 eV per atom below the measurements in Goldzak et al. (2022). VASP gives the exchange and correlation energies. In a second check, our DFT code repeats them for the crystal and most elements, but no free atom. Our own scripts combine and extrapolate runs with several cutoffs, k-meshes, boxes and frozen cores.", "caveats": ["In our tests on six magnetic compounds with O, S or F and no f element, VASP's RPA missed the measured formation enthalpies by 0.05 eV per atom on average (r²SCAN by 0.08), and bound NiO 0.12 too weakly.", "The error is judged from the changes with the k-mesh and from tests against a second program. The cohesive energy's error also has an allowance for the free atoms, which is largest, and partly a guess, for an open d shell. Both errors leave out the RPA's own error.", "The RPA's orbitals, r²SCAN's and not PBEsol's, were chosen here partly because they matched measured energies and volumes slightly better, in tests that may have included this crystal."]}, "notes": ["VASP calculated the energy by the RPA, with exact exchange, on r²SCAN's orbitals, for the structure that r²SCAN+U relaxed, and moved no atom.", "In our tests on six magnetic compounds with O, S or F and no f element, VASP's RPA missed the measured formation enthalpies by 0.05 eV per atom on average (r²SCAN by 0.08), and bound NiO 0.12 too weakly. Our DFT code's RPA bound NiO and MnO 0.03 and 0.09 more weakly than VASP's did, so a formation energy's error allows 0.03 eV for each μB.", "The error is judged from the changes with the k-mesh and from tests against a second program. The cohesive energy's error also has an allowance for the free atoms, which is largest, and partly a guess, for an open d shell. Both errors leave out the RPA's own error. The calculations went as far as 54 k-points for MnTiO₃."], "values": {"formation_energy_by_the_RPA_in_eV_per_atom": "-2.78 (from α-Mn, hcp Ti and O₂ molecules)", "cohesive_energy_by_the_RPA_in_eV_per_atom": 5.66}, "structure": {"cell": {"a": 5.143, "c": 14.29}, "sites": [["Mn", "6c", 0, 0, 0.1408], ["Ti", "6c", 0, 0, 0.3525], ["O", "18f", 0.015, 0.3775, 0.9227]], "relaxed_in": "r²SCAN+U (U = 1.7 eV on Mn and 1.4 eV on Ti)", "starting_structure": "a measured one from the Crystallography Open Database"}, "notes_on_the_results": {"notes": ["Formation energy by the RPA: −2.78 ± 0.04 eV per atom, from α-Mn (space group I-43m), hcp Ti (space group P6_3/mmc) and O₂ molecules, whose energies were found beforehand. That form of Mn is over our size limit for this set-up of the RPA, so its energy is taken as that of antiferromagnetic γ-Mn (space group I4/mmm), less the 64 meV per atom by which PBE puts that above it. r²SCAN makes the moments of metallic Mn too large, so the magnetic part of its energy is the RPA's on PBEsol's orbitals, which in VASP lowers the metal's energy by 0.03 eV for each Mn atom. Solid Ti is as r²SCAN+rVV10 relaxed it, and Mn as PBE did.", "r²SCAN+U itself gives a formation energy of −2.840 eV per atom, from Mn's fitted energy, Ti's fitted energy and O₂'s fitted energy.", "Cohesive energy by the RPA: 5.66 ± 0.14 eV per atom, from free atoms, without zero-point motion. For comparison, it gives 2.46 for α-Mn, 4.6 ± 0.6 for hcp Ti and 2.46 for O₂ molecules, in eV per atom.", "On the same structure as the RPA, exact exchange alone gives 2.9 eV per atom.", "MnTiO₃ was run with spin, in the magnetic order that it was relaxed in, and r²SCAN's orbitals give it up to 4.3 μB on an atom."], "on_the_method": {"uncertainty_of_the_calculation": {"formation energy": "0.04 eV per atom", "cohesive energy": "0.14 eV per atom"}}}, "run_times": {"this_calculation": ["Choice of k-meshes: 1 s on 4 vCPUs (Intel Xeon).", "VASP, r²SCAN ground state, 2 runs (10 atoms, spin-polarised): 36 s (2×2×2 k-mesh) and 3.3 min (6×6×6 k-mesh) on 16 vCPUs.", "VASP, RPA@r²SCAN total energy with its ground state (10 atoms, 2×2×2 k-mesh, 540 eV cutoff, all bands, 360 eV response cutoff, spin-polarised): 45 min on 32 vCPUs (Intel Xeon).", "VASP, RPA@r²SCAN total energy at reduced cutoffs with its ground state (10 atoms, 2×2×2 k-mesh, 400 eV cutoff, bands to 220 eV, 150 eV response cutoff, spin-polarised): 4.0 min on 16 vCPUs (Intel Xeon).", "VASP, RPA@r²SCAN total energy at reduced cutoffs with its ground state, 2 runs (10 atoms, 400 eV cutoff, bands to 220 eV, 150 eV response cutoff, spin-polarised): 11 min (3×3×3 k-mesh) and 41 min (54 k-points) on 32 vCPUs.", "Together these used 53 vCPU-hours."]}}